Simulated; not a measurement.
{"series": "Knocking an atom off a bare surface, along the normal (class: silica)", "what_changes": "the material, its face and the atom", "about": "These values are gathered from the members' own records, and the series may have further members that aren't given here. A pair of members is compared in the methods that have both. The methods disagree on it if two put it in opposite orders, each by more than any stated margin, and it's otherwise too close to tell if one is within that margin. Signs are counted likewise. A percentage is null where the mean size is within the margin. Agreement between methods doesn't show that they're right.", "quantities": [{"quantity": "the least kick that takes it off, in eV", "methods_and_checks": ["Molecular dynamics in r²SCAN in VASP, on few k-points, with each threshold found to within 3%. Where surfaces are compared, each has one site, chosen for its few bonds to the host, and beside a foreign atom if any is. It needn't be the easiest site. A group's atoms all get the same velocity, and the threshold for a recoil of just one of them could be quite different. A sample was searched again in other functionals. Three thresholds in r²SCAN were checked against electron-beam damage. A threshold's largest part is the energy to free an atom, which was checked by 24 elements' cohesive energies, without zero-point or spin–orbit terms. In r²SCAN those are a mean of 0.36 eV (6%) off, and the differences between elements 0.51 eV (25%), of which 94% have the right sign. The three thresholds meet the marks that were set beforehand, and those differences miss theirs, of 20%. Neither check has a surface of this sort, so it's unchecked."], "members": [{"member": "bare α-quartz SiO₂(0001), closed by siloxane bridges: O from atom 77, with 2 bonds to Si", "r²SCAN": 10.2}, {"member": "bare α-quartz SiO₂(0001), closed by siloxane bridges: Si from atom 63, with 4 bonds to O", "r²SCAN": 25.6}]}, {"quantity": "the frozen removal energy, in eV", "methods_and_checks": ["In VASP, on few k-points. The energy to take the kicked atoms far away with every atom frozen, theirs and the slab's, as single points on the r²SCAN structure. The slab and the free atoms are each neutral, and each the lowest that a few starting spins led to. The other methods start from r²SCAN's electronic states, and only rVV10 has long-range dispersion. Nothing relaxes, so it's more than a desorption energy. It can't be measured."], "members": [{"member": "bare α-quartz SiO₂(0001), closed by siloxane bridges: O from atom 77, with 2 bonds to Si", "r²SCAN": 9.03, "r²SCAN+rVV10": 9.1, "PBEsol": 9.23, "RPBE": 8.29, "HSE06": 8.78}, {"member": "bare α-quartz SiO₂(0001), closed by siloxane bridges: Si from atom 63, with 4 bonds to O", "r²SCAN": 20.8, "r²SCAN+rVV10": 20.95, "PBEsol": 21.22, "RPBE": 19.32, "HSE06": 20.78}], "agreement": {"margin": 0.1, "all methods": {"on_each_member's_sign": {"agree": 2, "disagree": 0}, "on_each_pair's_order": {"agree": 1, "disagree": 0}}, "r²SCAN+rVV10 against r²SCAN": {"on_each_member's_sign": {"agree": 2, "disagree": 0}, "on_each_pair's_order": {"agree": 1, "disagree": 0}, "mean_difference": 0.11, "mean_absolute_difference_as_percent_of_the_mean_size": 0.7, "mean_absolute_difference_in_changes_between_members_as_percent_of_their_mean_size": 0.7}, "PBEsol against r²SCAN": {"on_each_member's_sign": {"agree": 2, "disagree": 0}, "on_each_pair's_order": {"agree": 1, "disagree": 0}, "mean_difference": 0.31, "mean_absolute_difference_as_percent_of_the_mean_size": 2.1, "mean_absolute_difference_in_changes_between_members_as_percent_of_their_mean_size": 1.9}, "RPBE against r²SCAN": {"on_each_member's_sign": {"agree": 2, "disagree": 0}, "on_each_pair's_order": {"agree": 1, "disagree": 0}, "mean_difference": -1.11, "mean_absolute_difference_as_percent_of_the_mean_size": 7.4, "mean_absolute_difference_in_changes_between_members_as_percent_of_their_mean_size": 6.3}, "HSE06 against r²SCAN": {"on_each_member's_sign": {"agree": 2, "disagree": 0}, "on_each_pair's_order": {"agree": 1, "disagree": 0}, "mean_difference": -0.135, "mean_absolute_difference_as_percent_of_the_mean_size": 0.9, "mean_absolute_difference_in_changes_between_members_as_percent_of_their_mean_size": 2.0}}}]}